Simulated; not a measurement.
{"formula": "Ti2Rh3Ga", "space_group": "P-3m1", "property": "plasma frequency and Fermi velocity", "method": {"name": "r²SCAN", "program": "The DFT code and BoltzTraP2 26.3.1", "known_error": "In our tests on 28 metals, its plasma frequencies missed the measured ones by 13% in the median and were mostly too high, most of all in the magnets Fe and FeSn, at 1.7 and 2.6 times the measured."}, "notes": ["BoltzTraP2 interpolated the bands from 2234 irreducible k-points. The sums over the Fermi surface are at 300 K, without spin–orbit coupling. The plasma frequency is Drude's, unscreened. All electrons are taken to have one mean free path λ, which isn't calculated. Correlations that make electrons heavier are left out."], "values": {"plasma_frequency_eV": 2.39, "rms_fermi_velocity_1e5_m_per_s": 1.92, "resistivity_times_mean_free_path_1e-16_ohm_m2": 18.2, "lowest_plasma_frequency_eV": 2.25, "highest_plasma_frequency_eV": 2.46, "resistivity_times_mean_free_path_along_best_axis_1e-16_ohm_m2": 17.2, "resistivity_times_mean_free_path_along_worst_axis_1e-16_ohm_m2": 20.5}, "structure": {"cell": {"a": 4.299, "c": 10.716}, "sites": [["Ti", "1a", 0, 0, 0], ["Ti", "1b", 0, 0, 0.5], ["Ti", "2d", "1/3", "2/3", 0.1699], ["Rh", "2c", 0, 0, 0.2535], ["Rh", "2d", "1/3", "2/3", 0.4186], ["Rh", "2d", "1/3", "2/3", 0.9042], ["Ga", "2d", "1/3", "2/3", 0.6628]], "relaxed_in": "r²SCAN", "starting_structure": "a calculated one from the Alexandria database"}, "ground_state": {"method": "r²SCAN", "program": "dft", "energy_above_hull_meV_per_atom": 48, "magnetic_order": "none"}, "notes_on_the_results": {"notes": ["The plasma frequency is 2.46 eV in the ab plane and 2.25 along c, with a root mean square of 2.39. On their own k-mesh, these sums have 0.85 states per eV and atom at the Fermi level.", "The resistivity times λ is 17.2 × 10⁻¹⁶ Ω m² in the ab plane and 20.5 along c, with a harmonic mean of 18.2."]}, "run_times": {"this_property": ["r²SCAN single point with band energies (12 atoms, 243 k-points, bands at 68 k-points): 15 s on 4 vCPUs (AMD EPYC).", "r²SCAN single point with band energies, 9 runs (12 atoms, 243 k-points): from 11 s (bands at 119 k-points) to 29 s (bands at 1,117 k-points) on 16 vCPUs (AMD EPYC), summing to 2.9 min.", "BoltzTraP2, band interpolation and Boltzmann transport, 5 runs (12 atoms): from 4 s (6 bands, 68 irreducible k-points) to 26 s (7 bands, 2,234 irreducible k-points) on 4 vCPUs (AMD EPYC), summing to 48 s.", "Together these used 51 vCPU-minutes."]}}